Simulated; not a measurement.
{"formula": "CaAu2SiTe4", "space_group": "I222", "property": "refractive index and optical absorption", "method": {"name": "r²SCAN+rVV10 by independent particles, moved to HSE06's gap, without excitons, local fields, phonons or spin–orbit coupling", "program": "dft", "known_error": "In our tests on 54 crystals with direct gaps over 1.2 eV, it missed the refractive index measured below the gap by 3% on average, while Abbe numbers were about a quarter too high, and absorption near the edge was often only half the measured."}, "notes": ["Local fields would lower the index and the absorption most for light polarised perpendicular to its layers. In our tests on four layered semiconductors, that index less the one within the layers was 0.2 to 0.6 too high, so a large birefringence may be half the real one, and a small one many times too small or of the wrong sign. If p, d or f levels of Au and Te form a band edge, spin–orbit coupling mixes them, which can brighten a weak or forbidden transition, though not one that parity forbids, and can shrink the spread between polarisations.", "The onsets share the error of HSE06's gap. In our tests on 150 semiconductors to which it gave 1 to 4 eV, HSE06 missed the measured gap by 0.3 eV on average, and was up to about 1 eV too narrow in ionic ones.", "Coordinates of k are in the reciprocal axes of the conventional cell.", "The remaining notes are on the crystal's structure and ground state.", "Without spin–orbit coupling, a narrow gap in r²SCAN+rVV10 of a compound of Sb, Te, Hg or Tl can be too wide as well as too narrow."], "caution": "Some of these results are doubtful; see the notes after them.", "values": {"refractive_index_at_long_wavelengths": 2.99, "electronic_permittivity": 8.96, "refractive_index_at_589_nm": 3.56, "refractive_index_at_589_nm_by_polarisation": {"along a": 3.86, "along b": 3.14, "along c": 3.64}, "birefringence_at_long_wavelengths": 0.413, "birefringence_at_589_nm": 0.718, "abbe_number": null, "onset_of_direct_absorption_at_1_per_μm_eV": 1.97, "onset_above_band_gap_eV": 0.94, "onset_of_direct_absorption_at_10_per_μm_eV": 2.49, "direct_absorption_at_589_nm_per_μm": 1.7, "efficiency_of_an_ideal_solar_cell_0.5_μm_thick_by_direct_absorption_percent": 14.6}, "structure": {"cell": {"a": 7.111, "b": 7.618, "c": 9.038}, "sites": [["Ca", "2a", 0, 0, 0], ["Au", "4h", 0.5, 0.3025, 0], ["Si", "2d", 0, 0.5, 0], ["Te", "8k", 0.2022, 0.31, 0.1677]], "relaxed_in": "r²SCAN+rVV10", "starting_structure": "a calculated one from the Alexandria database"}, "ground_state": {"method": "r²SCAN+rVV10", "program": "dft", "energy_above_hull_meV_per_atom": 96, "magnetic_order": "none"}, "notes_on_the_results": {"notes": ["Every transition is moved up by 0.31 eV, which makes the least direct gap 1.04 eV, as in HSE06. That is also its band gap.", "The transition across r²SCAN+rVV10's least direct gap, at the zone-boundary point k = (0, 0, 1), is weak: its Kane energy 2|p|²/m is 0.07 eV, as a mean over polarisations (0.00 along a, 0.22 along b and 0.00 along c). The first transition at that point whose mean Kane energy is 1 eV or more lies 1.70 eV higher.", "Direct absorption that is under 1 per μm, but can still matter in a thick piece, begins at the least direct gap of 1.04 eV.", "Some polarisation reaches 1 per μm at 1.92 eV, and at 2.06 eV all of them do, a spread of 0.14 eV. By axis, it is first reached at 1.92 eV along a, 2.06 eV along b and 2.01 eV along c.", "Up to 8 eV, the mean ε₂, smoothed by 0.1 eV, has peaks of 14 at 3.8 eV and 13 at 4.4 eV.", "Light of 589 nm lies above the direct gap, so the index there is the real part of a complex one, which we haven't tested and which can change fast with the wavelength. The mean index rises by 0.5019 from 656 to 486 nm, for an Abbe number of 5.1, which doesn't count, since the crystal absorbs at or near those wavelengths.", "Sunlight (AM1.5G) offers 46.3 mA/cm² above the band gap of 1.04 eV, of which a film 500 nm thick on a mirror, with no reflection at its front, absorbs 21.9. With only the radiative loss of a perfect absorber with that gap, a film's efficiency would be 14.6%."]}, "run_times": {"this_property": ["HSE06 single point (8 atoms, 4×4×4 k-mesh): 18 s on 16 vCPUs (AMD EPYC).", "r²SCAN+rVV10 single point with independent-particle optics, 2 runs (8 atoms, 5×5×5 k-mesh): 50 s (1 k-point for the optics, 19 empty bands) and 5.7 min (49 empty bands, k·p interpolation between the k-points) on 4 vCPUs (AMD EPYC).", "Together these used 31 vCPU-minutes."]}}